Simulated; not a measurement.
{"formula": "Sr3Y(BO3)3", "space_group": "R-3", "property": "surface energy and band edges", "of": {"face": "(3 1 -4 2)", "termination": "O, with O at 0.08 Å, O at 0.17 Å and BO at 0.28 Å beneath it as cut"}, "method": {"name": "r²SCAN on a slab, with HSE06 for the band edges that are marked so", "program": "dft", "known_error": "In our tests on ten faces, ionisation energies were on average 0.4 eV off in HSE06 and 0.8 in r²SCAN, and up to 1.1 and 1.7 too low (MgO), and seven faces' affinities 0.3 and 0.4 eV off on average, and up to 0.9 and 1.2; the surface energy is untested."}, "notes": ["The band edges are the crystal's own, and leave out the face's states in the gap.", "The slab is bare and stoichiometric. A learned potential (PET-OMat) chose its cut and starting positions, from which r²SCAN relaxed it, with its middle held. A reconstruction may have been missed.", "The remaining notes are on the crystal's structure and ground state.", "The gap in r²SCAN is typically 20 to 30% too narrow, by our tests."], "caution": "Some of these results are doubtful; see the notes after them.", "structure": {"cell": {"a": 12.372, "c": 9.382}, "sites": [["Sr", "18f", 0.0418, 0.4647, 0.3132], ["Y", "3a", 0, 0, 0], ["Y", "3b", 0, 0, 0.5], ["B", "18f", 0.0561, 0.2013, 0.2378], ["O", "18f", 0.0068, 0.7408, 0.8072], ["O", "18f", 0.0465, 0.8797, 0.1443], ["O", "18f", 0.0584, 0.1763, 0.3816]], "relaxed_in": "r²SCAN", "starting_structure": "a calculated one from the Materials Project", "slab": {"atoms": 224, "thickness_A": 17.6, "surface_cell": {"a": 7.8, "b": 21.18, "gamma": 89.3}}}, "values": {"surface_energy_J_per_m2": 1.32, "ionisation_energy_eV": 5.73, "electron_affinity_eV": 0.38, "ionisation_energy_hse06_eV": 6.53, "electron_affinity_hse06_eV": 0.1, "gap_at_face_eV": 2.46, "filled_surface_states_above_valence_top_eV": 1.65, "empty_surface_states_below_conduction_bottom_eV": 1.24, "tensile_surface_stress_averaged_over_directions_N_per_m": 0.0, "outer_atoms_move_out_from_slab_middle_A": {"O": -0.53}}, "ground_state": {"method": "r²SCAN", "program": "dft", "energy_above_hull_meV_per_atom": 7, "magnetic_order": "none"}, "notes_on_the_results": {"notes": ["Relaxing moves O atoms by up to 1.1 Å, so the values are of a face that has rearranged, and may no longer end as it was cut.", "The face's states suggest that broken B–O bonds are left dangling, and a face that rebonds can have a far lower energy and other band edges.", "The cut breaks 17.0 Sr–O (2.47 to 3.14 Å), 2.4 B–O (1.36 to 1.39 Å) and 2.4 Y–O (2.22 to 2.29 Å) bonds per nm², for the two new faces together."]}, "run_times": {"this_property": ["The learned potential PET-OMat, first guess at the structure, which DFT may not use (32 atoms): 18 s on 4 vCPUs (AMD EPYC).", "The learned potential PET-OMat, screening and relaxations of candidate slabs, 6 runs: from 8 s (at most 128 atoms) to 15 min (at most 128 atoms, 12 faces) on 16 vCPUs (Intel Xeon), summing to 33 min.", "r²SCAN relaxation in a fixed cell, 5 runs (cell with vacuum): from 39 s (64 atoms, 6 k-points, 7 steps) to 4.7 min (160 atoms, 3 k-points, 22 steps) on 16 vCPUs (AMD EPYC), summing to 13 min.", "r²SCAN single point, 13 runs: from 20 s (64 atoms, 24 k-points) to 13 min (160 atoms, 36 k-points, cell with vacuum) on 16 vCPUs (AMD EPYC), summing to 33 min.", "r²SCAN single point, 4 runs (32 atoms): from 17 s (54 k-points) to 28 s (36 k-points) on 4 vCPUs (AMD EPYC), summing to 91 s.", "r²SCAN single point with band energies (224 atoms, 3 k-points, bands at 11 k-points, cell with vacuum): 6.8 min on 16 vCPUs (AMD EPYC).", "r²SCAN single point with band energies (32 atoms, 3×3×3 k-mesh, bands at 1 k-point): 10 s on 4 vCPUs (AMD EPYC).", "HSE06 single point with band energies (32 atoms, 3×3×3 k-mesh, bands at 1 k-point): 31 s on 16 vCPUs (AMD EPYC).", "HSE06 single point (160 atoms, 2 k-points, cell with vacuum): 6.7 h on 32 vCPUs (Intel Xeon).", "Together these used 238 vCPU-hours.", "These runs were for 6 cuts of its faces together."]}}